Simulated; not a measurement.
{"formula": "Tl2WBr8", "space_group": "C2/m", "property": "effective masses", "method": {"name": "r²SCAN+rVV10 without spin–orbit coupling or phonons, as the bare bands' conductivity masses, averaged over each edge's carriers at 300 K", "program": "The DFT code and BoltzTraP2 26.3.1", "known_error": "Our tests don't cover masses that fail their checks, or that are from a gap under 0.1 eV."}, "caution": "Some of these results are doubtful; see the notes after them.", "values": {"electron_mass_mₑ": null, "hole_mass_mₑ": null}, "structure": {"cell": {"a": 12.248, "b": 9.994, "c": 6.318, "beta": 98.71}, "sites": [["Tl", "4i", 0.3681, 0, 0.2011], ["W", "2a", 0, 0, 0], ["Br", "4i", 0.1156, 0, 0.352], ["Br", "4i", 0.3875, 0, 0.7125], ["Br", "8j", 0.1209, 0.172, 0.8775]], "relaxed_in": "r²SCAN+rVV10", "starting_structure": "a calculated one from the Alexandria database"}, "ground_state": {"method": "r²SCAN+rVV10", "program": "dft", "energy_above_hull_meV_per_atom": 87, "magnetic_order": "none"}, "notes_on_the_results": {"notes": ["Carrier masses, by BoltzTraP2 on the DFT code's bands in r²SCAN+rVV10 without spin–orbit coupling, whose gap is 0.07 eV. They are averaged over the carriers in all of a band edge's valleys at 300 K, with one relaxation time. Below, k is in the reciprocal axes of the conventional cell. The figures in these notes are only a guide, and aren't given as values.", "Electrons, whose edge lies at the zone-boundary point k = (0, 0, 0.5): 1.13 mₑ at 2° from c, 5.49 at 2° from the normal to the bc plane and 8.49 along b, with a harmonic mean of 2.53. Their band comes within 0.02 eV of that edge at the zone-boundary point k = (0.5, 0.5, −0.5), where the gap counts as direct. Their density-of-states mass, with all bands and valleys, is 5.20 mₑ. At the edge's own wavevector, the next band lies 0.22 eV higher. Among the states within 0.1 eV of the edge, that vertical distance falls to about 0.05 eV.", "Holes, whose edge lies at the zone-boundary point k = (0.5, 0.5, −0.5): 0.33 mₑ at 5° from c, 1.71 at 5° from the normal to the bc plane and 1.93 along b, with a harmonic mean of 0.73. Their density-of-states mass, with all bands and valleys, is 1.62 mₑ. At the edge's own wavevector, the next band lies 0.25 eV lower. Among the states within 0.1 eV of the edge, that vertical distance falls to about 0.08 eV.", "With a gap under 0.1 eV the masses are unsure, since a slight error in the levels could close it, or change a light mass greatly.", "The remaining notes are on the crystal's structure and ground state.", "The crystal's strongest bonds, judged by their lengths, formed chains before its relaxation, and now form a three-dimensional network.", "In r²SCAN+rVV10, a gap as narrow as this crystal's is often half the real one, or less.", "Spin–orbit coupling takes the ground state's density of states at the Fermi level from 0.00 to 0.25 per eV per atom."]}, "run_times": {"this_property": ["r²SCAN+rVV10 single point with band energies, 6 runs (11 atoms, 128 k-points): from 9 s (bands at 44 k-points) to 24 s (bands at 320 k-points) on 16 vCPUs (Intel Xeon), summing to 1.8 min.", "BoltzTraP2, band interpolation and Boltzmann transport (11 atoms, 5 bands, 736 irreducible k-points): 26 s on 4 vCPUs (Intel Xeon).", "Together these used 30 vCPU-minutes."]}}